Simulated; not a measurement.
{"formula": "Ti3Co2In", "space_group": "P4/mmm", "property": "electric field gradients and quadrupole couplings", "method": {"name": "r²SCAN", "program": "dft", "known_error": "In our tests on 74 crystals, none a known magnet or with a U, 83 quadrupole couplings lay typically 10% from the measured ones, but small ones can be far off, and in four salts with nearly degenerate d orbitals Fe's Mössbauer splittings were mostly 1.6 to 3 times too large."}, "notes": ["The gradients are for atoms at rest. Vzz is the tensor's principal value of largest size. A coupling is the size of eQVzz/h, for the isotope's tabulated quadrupole moment Q (Stone, IAEA, INDC(NDS)-0833, 2021). A site's number counts its element's sites in the structure's order.", "Spin–orbit coupling is left out, which can move the gradients at and beside In. In our tests it moved some heavy elements' by next to nothing, and Bi's in Bi₂Se₃ by over half.", "The gradients are those of the magnetic state, whose order, uneven filling of the orbitals or slight distortion can give a site a gradient or an asymmetry that the structure's symmetry forbids. Where it makes a site's atoms differ, the largest is given. An NQR line leaves out the hyperfine field of that order, which would split it.", "The remaining notes are on the crystal's structure and ground state.", "r²SCAN puts the magnetic metals Cr, Fe and Co too low in energy beside many of their compounds, so one that has been made can seem unstable, most of all where that element is among its competing phases.", "r²SCAN can give a metal moments that are too large, or that the real one lacks, and can choose the wrong order."], "caution": "Some of these results are doubtful; see the notes after them.", "structure": {"cell": {"a": 2.941, "c": 10.574}, "sites": [["Ti", "1a", 0, 0, 0], ["Ti", "2g", 0, 0, 0.2884], ["Co", "2h", 0.5, 0.5, 0.1393], ["In", "1d", 0.5, 0.5, 0.5]], "relaxed_in": "r²SCAN", "starting_structure": "a guess, made by putting other elements into a known structure and scaling its cell"}, "values": {"sites": {"Ti1": {"Vzz_1e21_V_per_m2": 0.29, "asymmetry": 0.0, "isotope": "49Ti", "quadrupole_coupling_size_MHz": 1.74, "highest_NQR_line_MHz": 0.372}, "Ti2": {"Vzz_1e21_V_per_m2": 1.68, "asymmetry": 0.0, "isotope": "49Ti", "quadrupole_coupling_size_MHz": 10.0, "highest_NQR_line_MHz": 2.15}, "Co": {"Vzz_1e21_V_per_m2": -0.31, "asymmetry": 0.0, "isotope": "59Co", "quadrupole_coupling_size_MHz": 3.17, "highest_NQR_line_MHz": 0.679}, "In": {"Vzz_1e21_V_per_m2": -9.13, "asymmetry": 0.0, "Vzz_axis": "along c", "isotope": "115In", "quadrupole_coupling_size_MHz": 170, "highest_NQR_line_MHz": 28.4}}}, "ground_state": {"method": "r²SCAN", "program": "dft", "energy_above_hull_meV_per_atom": 42, "magnetic_order": "antiferromagnetic", "kind_of_order_is_decided_in_this_method": false}, "notes_on_the_results": {"notes": ["By Löwdin's projections, In's p orbital along the axis of Vzz holds 1.05 electrons, and the two across it 0.78 each on average. These counts move charge from anions to cations, so they compare only between sites with like neighbours, and to about 0.03 electron. In our tests such counts followed large changes of a gradient, but not always those of about 10%.", "At Ti1, Ti2 and Co, a coarser mesh of k-points may change the gradient by up to a quarter, or by 0.04 × 10²¹ V/m² where it is small.", "The remaining notes are on the crystal's structure and ground state.", "The magnetic order is undecided, since the lowest states are too close to rank with confidence."]}, "run_times": {"this_property": ["r²SCAN single point with electric field gradients, 2 runs (12 atoms, spin-polarised): 25 s (576 k-points) and 44 s (968 k-points) on 16 vCPUs (AMD EPYC).", "r²SCAN single point (12 atoms, 576 k-points, spin-polarised): 32 s on 16 vCPUs (AMD EPYC).", "Together these used 27 vCPU-minutes."]}}